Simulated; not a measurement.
{"formula": "UN2", "space_group": "Fm-3m", "property": "relaxed structure and formation energy", "method": {"name": "r²SCAN", "program": "dft", "known_error": "On compounds of Pa to Cm in our tests, with or without rVV10, it missed over 50 measured formation enthalpies by 0.07 to 0.08 eV per atom and 147 volumes by 2.2% on average."}, "notes": ["The values with spin–orbit coupling rest on a further run, with no atom moved. All the others leave it out. With Pa to Cm we haven't tested the coupling's effect on the formation energy against measurement, and it can differ much between functionals and between programs.", "The hull is built from a list of measured and predicted phases of these elements, in the same method. Most of those were relaxed by a learned potential and then loosely by DFT, which in a few left the potential's cell as it was.", "In our tests the cohesive energies of Th to Cm missed by up to 1 eV per atom.", "The formation energy is relative to α-U and N₂ molecules.", "In our tests against measurement, r²SCAN bound U₂N₃ too strongly, by 0.12 to 0.15 eV per atom, though it had UN's formation energy right.", "Uranium has no stable isotope, so this crystal is radioactive."], "caution": "Some of these results are doubtful; see the notes after them.", "structure": {"cell": {"a": 5.264}, "sites": [["U", "4a", 0, 0, 0], ["N", "8c", 0.25, 0.25, 0.25]], "relaxed_in": "r²SCAN", "before_relaxation": {"source": "a measured one from the Crystallography Open Database", "space_group": "Fm-3m", "cell": {"a": 5.299}, "sites": [["U", "4a", 0, 0, 0], ["N", "8c", 0.25, 0.25, 0.25]]}}, "values": {"formation_energy_eV_per_atom": -1.558, "energy_above_hull_meV_per_atom": 0, "cohesive_energy_eV_per_atom": 6.57, "band_gap_eV": 0.85, "gap_is_direct": false, "least_direct_gap_eV": 1.07, "density_g_per_cm3": 12.12, "volume_Å3_per_atom": 12.15, "magnetic_order": "none", "formation_energy_with_spin_orbit_eV_per_atom": -1.621, "band_gap_with_spin_orbit_eV": 0.75, "least_direct_gap_with_spin_orbit_eV": 1.0, "dimensions_of_bonding": 3, "is_polar": false, "nearest_neighbours_Å": {"U–N": 2.28}, "neighbours": {"U": "8 N at 2.28 Å and 12 U at 3.72 Å [UN₈ cube]", "N": "4 U at 2.28 Å"}, "lowest_mixture_of_other_formulas": [{"formula": "U4N7", "space_group": "I4cm", "share_of_atoms": 0.917, "formation_energy_eV_per_atom": -1.659, "structure_is_from": "the Materials Project"}, {"formula": "N2", "space_group": "Pa-3", "share_of_atoms": 0.083, "formation_energy_eV_per_atom": -0.016, "structure_is_from": "the Materials Project"}], "energy_above_that_mixture_meV_per_atom": -37}, "measured": ["Measured at an unlisted temperature: a = 5.299 Å (Colloques Internationaux du Centre National de la Recherche Scientifique 157, 499, 1967; COD 1523015). The relaxed volume is 2.0% smaller.", "Measured: density 11.73 g/cm³ (face-centred cubic).", "Measured: density 11.799 g/cm³ (X-ray density).", "Measured: volume 12.40 Å³/atom (diffraction)."], "notes_on_the_results": {"notes": ["A learned potential took the relaxation's first steps, and DFT finished it. Its relaxation looked for no distortion of lower symmetry, except any that an order of spins or orbitals brings. A separate calculation of its harmonic phonons, in the same method, gave an imaginary mode. That may mean that the crystal would distort at 0 K. These values are for the structure as given.", "Through its 8 N, U shares edges with 12 U.", "Learned potentials relaxed some other structures of this formula and put them higher, and DFT didn't calculate them. The nearest is in space group P4_2/mnm, and is estimated to lie about 175 meV per atom higher.", "The relaxed crystal is itself among the listed phases, one from the Materials Project, and the Materials Project or the COD lists a sample in its space group.", "No moments survive from a start with parallel spins.", "The band gap is indirect, from a point near k = (0.64, 0.64, 0) to L. The least direct gap lies at a point near k = (0.64, 0.64, 0). Here k is in the reciprocal axes of the conventional cell.", "At its size, the gap in r²SCAN is typically 20 to 40% too narrow, by our tests, and can be under half the real one."]}, "run_times": {"relaxation_and_ground_state": ["r²SCAN single point, 3 runs (3 atoms): from 2 s (7×7×7 k-mesh) to 4 s (1,024 k-points) on 4 vCPUs (AMD EPYC), summing to 9 s.", "r²SCAN relaxation (3 atoms, 8×8×8 k-mesh, 5 steps): 6 s on 4 vCPUs (AMD EPYC).", "r²SCAN single point with band energies, 3 runs (3 atoms, 9×9×9 k-mesh): from 2 s (bands at 21 k-points) to 4 s (bands at 109 k-points) on 4 vCPUs (AMD EPYC), summing to 9 s.", "r²SCAN+SOC single point with band energies (3 atoms, 7×7×7 k-mesh, bands at 11 k-points): 7 s on 4 vCPUs (AMD EPYC).", "Together these used 2.1 vCPU-minutes."]}}